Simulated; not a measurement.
{"formula": "NaYGe2O6", "space_group": "C2/c", "property": "relaxed structure and formation energy", "method": {"name": "r²SCAN", "program": "dft", "known_error": "On oxides and halides in our tests, it missed measured formation enthalpies by 0.07 eV per atom and volumes by 1% on average. Its competing phases and elements may have used any of our builds. Put on one zero, their energies agreed within 0.13 meV per atom in nine of ten, but about one magnetic run in fifty ended in another state."}, "notes": ["A learned potential took the relaxation's first steps, and DFT finished it. No distortion of lower symmetry was looked for, except any that an order of spins or orbitals brings, so the crystal may be unstable against one.", "The hull is built from a list of measured and predicted phases of these elements, in the same method. Most of those were relaxed by a learned potential and then loosely by DFT, which in a few left the potential's cell as it was.", "In our tests the cohesive energies of 22 transition metals missed by 0.4 eV per atom on average, and a compound carries its elements' errors in proportion.", "A label such as O1 counts that element's sites, in the structure's order.", "The formation energy is relative to bcc Na, hcp Y (ferromagnetic in r²SCAN, unlike the real metal; the moments lower that metal by about 40 meV per Y atom), diamond Ge and O₂ molecules.", "Our list of phases has no other structure of this formula, so none was compared.", "The gap in r²SCAN is typically 20 to 30% too narrow, by our tests."], "values": {"formation_energy_eV_per_atom": -2.426, "energy_above_hull_meV_per_atom": 12, "cohesive_energy_eV_per_atom": 5.43, "band_gap_eV": 4.32, "gap_is_direct": false, "least_direct_gap_eV": 4.35, "density_g_per_cm3": 4.31, "volume_Å3_per_atom": 13.62, "magnetic_order": "none", "dimensions_of_bonding": 3, "is_polar": false, "nearest_neighbours_Å": {"Ge–O": 1.71, "Y–O": 2.16, "Na–O": 2.43}, "neighbours": {"Na": "8 O at 2.43 to 2.98 Å", "Y": "6 O (2 at 2.16, 2 at 2.26 and 2 at 2.34 Å) [YO₆ octahedron, angles 80 to 101°]", "Ge": "4 O (1 at 1.71, 1 at 1.74 and 2 at 1.78 Å) [GeO₄ tetrahedron, angles 104 to 117°]", "O1": "1 Ge at 1.74 Å, 2 Y at 2.26 and 2.34 Å and 1 Na at 2.67 Å", "O2": "1 Ge at 1.71 Å, 1 Y at 2.16 Å and 1 Na at 2.43 Å", "O3": "2 Ge at 1.78 Å (134° apart) and 2 Na at 2.57 and 2.98 Å"}, "shortest_distances_of_other_pairs_Å": {"Na–Ge": 3.15, "Ge–Ge": 3.29, "Na–Y": 3.43, "Y–Y": 3.51, "Y–Ge": 3.53}, "lowest_mixture_of_other_formulas": [{"formula": "NaYGeO4", "space_group": "Pnma", "share_of_atoms": 0.389, "formation_energy_eV_per_atom": -2.689, "structure_is_from": "the Materials Project"}, {"formula": "Na4Ge9O20", "space_group": "I4_1/a", "share_of_atoms": 0.367, "formation_energy_eV_per_atom": -1.894, "structure_is_from": "the Materials Project"}, {"formula": "Y2Ge2O7", "space_group": "Fd-3m", "share_of_atoms": 0.244, "formation_energy_eV_per_atom": -2.854, "structure_is_from": "the Materials Project"}], "energy_above_that_mixture_meV_per_atom": 12}, "structure": {"cell": {"a": 10.49, "b": 9.588, "c": 5.669, "beta": 107.2}, "sites": [["Na", "4e", 0, 0.1898, 0.25], ["Y", "4e", 0, 0.608, 0.25], ["Ge", "8f", 0.2086, 0.0871, 0.742], ["O", "8f", 0.1176, 0.4202, 0.1511], ["O", "8f", 0.1385, 0.2484, 0.6628], ["O", "8f", 0.1422, 0.0165, 0.972]], "relaxed_in": "r²SCAN", "before_relaxation": {"source": "a calculated one from the Alexandria database", "space_group": "C2/c", "cell": {"a": 10.639, "b": 9.724, "c": 5.736, "beta": 107.18}, "sites": [["Na", "4e", 0, 0.1866, 0.25], ["Y", "4e", 0, 0.6089, 0.25], ["Ge", "8f", 0.2098, 0.087, 0.7449], ["O", "8f", 0.117, 0.4212, 0.1494], ["O", "8f", 0.1378, 0.2468, 0.666], ["O", "8f", 0.1428, 0.0158, 0.9737]]}}, "notes_on_the_results": {"notes": ["Through its 8 O, Na shares edges with 2 Na, 3 Y and 4 Ge, and corners with 4 Ge. Through its 6 O, Y shares edges with 3 Na and 2 Y, and corners with 6 Ge. Through its 4 O, Ge shares edges with 2 Na, and corners with 2 Na, 3 Y and 2 Ge (Ge–O–Ge 134°).", "No moments survive from a start with parallel spins.", "The band gap is indirect, from the zone-boundary point k = (1, 0, 0) to Γ. The least direct gap lies at Γ. Here k is in the reciprocal axes of the conventional cell."]}, "run_times": {"relaxation_and_ground_state": ["The learned potential PET-MAD, first guess at the structure, which DFT may not use (20 atoms): 11 s on 4 vCPUs (AMD EPYC).", "r²SCAN single point (20 atoms, 36 k-points, spin-polarised): 16 s on 4 vCPUs (AMD EPYC).", "r²SCAN single point (20 atoms, 144 k-points): 6 s on 16 vCPUs (AMD EPYC).", "r²SCAN relaxation (20 atoms, 36 k-points, 7 steps): 10 s on 16 vCPUs (Intel Xeon).", "r²SCAN single point with band energies (20 atoms, 36 k-points, bands at 90 k-points): 10 s on 16 vCPUs (Intel Xeon).", "r²SCAN single point with band energies (20 atoms, 36 k-points, bands at 20 k-points): 11 s on 4 vCPUs (AMD EPYC).", "Together these used 9.5 vCPU-minutes."]}}